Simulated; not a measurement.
{"material": "amorphous AlGaO₃ on 4H-SiC", "family": "amorphous insulators on GaN and silicon carbide", "design": {"channel": "4H-SiC", "host": "Al", "guest": "Ga", "share": 0.5, "nitrogen": 0}, "what": "one periodic stack of amorphous AlGaO₃ and 4H-SiC(0001), with two interfaces", "formula": "Al23Ga23C120H24O81Si120", "method": "Quenched from the melt with the learned potential PET-MAD, and partly relaxed in r²SCAN with the channel's inner planes held. The barriers use this stack's line-up, HSE06 edges for the channel, and dielectric-dependent PBE0 edges for the vibrating glass. The channel is two mirrored halves, whose backs are capped with hydrogen and face each other across a gap.", "check_against_measurements": {"summary": "Barriers for holes were compared with 18 photoemission values from three groups, mostly of simple oxides on GaN. A change of insulator within one group's values was 0.63 eV off, against 1.03 eV for predicting no change, but among the metal oxides alone it was hardly better than predicting no change. Barriers for electrons failed the same check (1.6 eV off, no better than no change), and oxynitrides, the interface's own dipole and the other properties are unchecked.", "properties": {"barrier for holes": {"bar": "missed, with an error in a change of 0.63 eV, where 0.5 was allowed and predicting no change gives 1.03", "least_change_taken_as_resolved": "0.65 eV"}}, "failed": {"barrier for electrons": "an error in a change of 1.63 eV, against a bar of 0.50 and 1.60 for predicting no change"}}, "known_limit": "Against 12 measured cases on GaN and SiC, ten of this method's conduction edges were within about 0.8 eV, as often high as low. MgO's was about 3 eV too low, and that of an oxide of Al and Ti 1.5 eV too high. So a change in the barrier for electrons between insulators was no better than predicting none.", "caveats": ["By our own rule, a cell is partly crystallised if its cations' strongest Bragg peak is over half a perfect crystal's. Glassy ones have 0.15 to 0.4 of it, and some lie between.", "The hybrid's gaps of these glasses can miss those of real films by about 2 eV either way. Silica's is 9.9 eV against a measured 8.9 (Afanas'ev and Stesmans, 2000), and MgO's barriers on GaN are 2.3 eV for holes and 0.1 for electrons, against a measured 1.2 and 2.8 (Supardan and colleagues, 2019)."], "against_photoemission": "This very pair wasn't compared. In the check's Al₂O₃ on 4H-SiC, the insulator's conduction edge over the channel's valence edge is 0.82 eV below one group's measured value, and the barrier for holes is 0.71 eV above one group's measured value. In the check's Al₂Hf₂O₇ on 4H-SiC, the insulator's conduction edge over the channel's valence edge is 0.24 eV below one group's measured value, and the barrier for holes is 1.01 eV above one group's measured value. This design may miss by another amount.", "quench_ps": 13.8, "partly_crystallised": false, "strongest_bragg_peak_of_the_cations": 0.181, "barriers_ev": {"electrons": -0.118, "holes": 2.807}, "r2scan_gap_at_one_k_point_ev": 2.151, "largest_force_left_ev_angstrom": 0.048, "structure_from_learned_potential": {"lattice_angstrom": [[9.228, 5.328, 0.0], [-9.228, 5.328, 0.0], [0.0, 0.0, 44.7]], "sites_fractional": [["Si", 0.0003, 0.5038, 0.6054], ["Si", 0.1661, 0.8429, 0.6141], ["Si", 0.0047, 0.0083, 0.613], ["Si", 0.1693, 0.3378, 0.6143], ["Si", 0.337, 0.6693, 0.6127], ["Si", 0.3338, 0.1712, 0.6126], ["Si", 0.5015, 0.5041, 0.6129], ["Si", 0.6623, 0.8392, 0.6157], ["Si", 0.4969, 0.9988, 0.6141], ["Si", 0.6633, 0.3295, 0.6134], ["Si", 0.8338, 0.6737, 0.6148], ["Si", 0.8347, 0.1734, 0.6165], ["C", 0.1678, 0.6722, 0.6003], ["C", 0.3339, 0.0042, 0.5989], ["C", 0.1702, 0.1747, 0.5981], ["C", 0.3336, 0.5021, 0.5989], ["C", 0.4978, 0.8354, 0.5981], ["C", 0.5025, 0.337, 0.599], ["C", 0.6674, 0.6724, 0.6001], ["C", 0.8338, 0.0064, 0.6013], ["C", 0.6677, 0.1668, 0.6002], ["C", 0.8311, 0.5013, 0.6002], ["C", 0.9988, 0.8366, 0.5988], ["C", 0.0008, 0.3358, 0.5996], ["Si", 0.1677, 0.6686, 0.5564], ["Si", 0.3333, 0.0009, 0.557], ["Si", 0.1676, 0.1682, 0.5567], ["Si", 0.3338, 0.5, 0.5569], ["Si", 0.5001, 0.8337, 0.5568], ["Si", 0.5, 0.3335, 0.5568], ["Si", 0.667, 0.6687, 0.5576], ["Si", 0.8326, 0.001, 0.5581], ["Si", 0.6666, 0.1657, 0.5575], ["Si", 0.832, 0.5001, 0.5564], ["Si", 0.9995, 0.8344, 0.5571], ["Si", 0.9998, 0.3322, 0.5564], ["C", 0.1667, 0.5, 0.5428], ["C", 0.3333, 0.8333, 0.5428], ["C", 0.1667, 1.0, 0.5428], ["C", 0.3333, 0.3333, 0.5428], ["C", 0.5, 0.6667, 0.5428], ["C", 0.5, 0.1667, 0.5428], ["C", 0.6667, 0.5, 0.5428], ["C", 0.8333, 0.8333, 0.5428], ["C", 0.6667, 1.0, 0.5428], ["C", 0.8333, 0.3333, 0.5428], ["C", 0.0, 0.6667, 0.5428], ["C", 0.0, 0.1667, 0.5428], ["Si", 0.1667, 0.5, 0.5004], ["Si", 0.3333, 0.8333, 0.5004], ["Si", 0.1667, 1.0, 0.5004], ["Si", 0.3333, 0.3333, 0.5004], ["Si", 0.5, 0.6667, 0.5004], ["Si", 0.5, 0.1667, 0.5004], ["Si", 0.6667, 0.5, 0.5004], ["Si", 0.8333, 0.8333, 0.5004], ["Si", 0.6667, 1.0, 0.5004], ["Si", 0.8333, 0.3333, 0.5004], ["Si", 0.0, 0.6667, 0.5004], ["Si", 0.0, 0.1667, 0.5004], ["C", 0.1667, 0.6667, 0.4863], ["C", 0.3333, 0.0, 0.4863], ["C", 0.1667, 0.1667, 0.4863], ["C", 0.3333, 0.5, 0.4863], ["C", 0.5, 0.8333, 0.4863], ["C", 0.5, 0.3333, 0.4863], ["C", 0.6667, 0.6667, 0.4863], ["C", 0.8333, 0.0, 0.4863], ["C", 0.6667, 0.1667, 0.4863], ["C", 0.8333, 0.5, 0.4863], ["C", 0.0, 0.8333, 0.4863], ["C", 0.0, 0.3333, 0.4863], ["Si", 0.1667, 0.6667, 0.4441], ["Si", 0.3333, 0.0, 0.4441], ["Si", 0.1667, 0.1667, 0.4441], ["Si", 0.3333, 0.5, 0.4441], ["Si", 0.5, 0.8333, 0.4441], ["Si", 0.5, 0.3333, 0.4441], ["Si", 0.6667, 0.6667, 0.4441], ["Si", 0.8333, 0.0, 0.4441], ["Si", 0.6667, 0.1667, 0.4441], ["Si", 0.8333, 0.5, 0.4441], ["Si", 0.0, 0.8333, 0.4441], ["Si", 0.0, 0.3333, 0.4441], ["C", 1.0, 0.5, 0.4301], ["C", 0.1667, 0.8333, 0.4301], ["C", 0.0, 0.0, 0.4301], ["C", 0.1667, 0.3333, 0.4301], ["C", 0.3333, 0.6667, 0.4301], ["C", 0.3333, 0.1667, 0.4301], ["C", 0.5, 0.5, 0.4301], ["C", 0.6667, 0.8333, 0.4301], ["C", 0.5, 1.0, 0.4301], ["C", 0.6667, 0.3333, 0.4301], ["C", 0.8333, 0.6667, 0.4301], ["C", 0.8333, 0.1667, 0.4301], ["Si", 1.0, 0.5, 0.3878], ["Si", 0.1667, 0.8333, 0.3878], ["Si", 0.0, 0.0, 0.3878], ["Si", 0.1667, 0.3333, 0.3878], ["Si", 0.3333, 0.6667, 0.3878], ["Si", 0.3333, 0.1667, 0.3878], ["Si", 0.5, 0.5, 0.3878], ["Si", 0.6667, 0.8333, 0.3878], ["Si", 0.5, 1.0, 0.3878], ["Si", 0.6667, 0.3333, 0.3878], ["Si", 0.8333, 0.6667, 0.3878], ["Si", 0.8333, 0.1667, 0.3878], ["C", 0.1667, 0.6667, 0.3737], ["C", 0.3333, 0.0, 0.3737], ["C", 0.1667, 0.1667, 0.3737], ["C", 0.3333, 0.5, 0.3737], ["C", 0.5, 0.8333, 0.3737], ["C", 0.5, 0.3333, 0.3737], ["C", 0.6667, 0.6667, 0.3737], ["C", 0.8333, 0.0, 0.3737], ["C", 0.6667, 0.1667, 0.3737], ["C", 0.8333, 0.5, 0.3737], ["C", 0.0, 0.8333, 0.3737], ["C", 0.0, 0.3333, 0.3737], ["H", 0.1667, 0.6667, 0.3497], ["H", 0.3333, 0.0, 0.3497], ["H", 0.1667, 0.1667, 0.3497], ["H", 0.3333, 0.5, 0.3497], ["H", 0.5, 0.8333, 0.3497], ["H", 0.5, 0.3333, 0.3497], ["H", 0.6667, 0.6667, 0.3497], ["H", 0.8333, 0.0, 0.3497], ["H", 0.6667, 0.1667, 0.3497], ["H", 0.8333, 0.5, 0.3497], ["H", 0.0, 0.8333, 0.3497], ["H", 0.0, 0.3333, 0.3497], ["Si", 0.9972, 0.4961, 0.9985], ["Si", 0.1654, 0.8318, 0.9993], ["Si", 0.0046, 0.0026, 0.0013], ["Si", 0.1711, 0.3369, 0.0013], ["Si", 0.3311, 0.6635, 0.9996], ["Si", 0.3368, 0.1669, 0.0016], ["Si", 0.4995, 0.5017, 0.0006], ["Si", 0.6672, 0.837, 0.9981], ["Si", 0.5022, 0.0011, 1.0], ["Si", 0.6648, 0.3371, 0.9986], ["Si", 0.8342, 0.6713, 0.9996], ["Si", 0.8354, 0.167, 0.9987], ["C", 0.1633, 0.6641, 0.0132], ["C", 0.334, 0.9981, 0.0138], ["C", 0.1698, 0.1694, 0.0146], ["C", 0.3343, 0.5013, 0.0151], ["C", 0.4989, 0.8328, 0.0133], ["C", 0.5013, 0.3346, 0.0147], ["C", 0.6674, 0.6703, 0.0135], ["C", 0.8356, 0.0018, 0.0134], ["C", 0.6692, 0.1705, 0.013], ["C", 0.8333, 0.5013, 0.0124], ["C", 0.0016, 0.8349, 0.0145], ["C", 0.0006, 0.3331, 0.0135], ["Si", 0.1657, 0.666, 0.0558], ["Si", 0.3335, 0.9992, 0.0562], ["Si", 0.1672, 0.1673, 0.0568], ["Si", 0.3336, 0.5004, 0.0567], ["Si", 0.4998, 0.833, 0.0558], ["Si", 0.5007, 0.3336, 0.0565], ["Si", 0.6669, 0.6679, 0.0559], ["Si", 0.8334, 0.0002, 0.0559], ["Si", 0.6672, 0.1677, 0.0557], ["Si", 0.8334, 0.5001, 0.0556], ["Si", 0.0001, 0.8333, 0.0564], ["Si", 0.9998, 0.3333, 0.0561], ["C", 0.1667, 0.5, 0.0703], ["C", 0.3333, 0.8333, 0.0703], ["C", 0.1667, 1.0, 0.0703], ["C", 0.3333, 0.3333, 0.0703], ["C", 0.5, 0.6667, 0.0703], ["C", 0.5, 0.1667, 0.0703], ["C", 0.6667, 0.5, 0.0703], ["C", 0.8333, 0.8333, 0.0703], ["C", 0.6667, 1.0, 0.0703], ["C", 0.8333, 0.3333, 0.0703], ["C", 0.0, 0.6667, 0.0703], ["C", 0.0, 0.1667, 0.0703], ["Si", 0.1667, 0.5, 0.1127], ["Si", 0.3333, 0.8333, 0.1127], ["Si", 0.1667, 1.0, 0.1127], ["Si", 0.3333, 0.3333, 0.1127], ["Si", 0.5, 0.6667, 0.1127], ["Si", 0.5, 0.1667, 0.1127], ["Si", 0.6667, 0.5, 0.1127], ["Si", 0.8333, 0.8333, 0.1127], ["Si", 0.6667, 1.0, 0.1127], ["Si", 0.8333, 0.3333, 0.1127], ["Si", 0.0, 0.6667, 0.1127], ["Si", 0.0, 0.1667, 0.1127], ["C", 0.1667, 0.6667, 0.1268], ["C", 0.3333, 0.0, 0.1268], ["C", 0.1667, 0.1667, 0.1268], ["C", 0.3333, 0.5, 0.1268], ["C", 0.5, 0.8333, 0.1268], ["C", 0.5, 0.3333, 0.1268], ["C", 0.6667, 0.6667, 0.1268], ["C", 0.8333, 0.0, 0.1268], ["C", 0.6667, 0.1667, 0.1268], ["C", 0.8333, 0.5, 0.1268], ["C", 0.0, 0.8333, 0.1268], ["C", 0.0, 0.3333, 0.1268], ["Si", 0.1667, 0.6667, 0.169], ["Si", 0.3333, 0.0, 0.169], ["Si", 0.1667, 0.1667, 0.169], ["Si", 0.3333, 0.5, 0.169], ["Si", 0.5, 0.8333, 0.169], ["Si", 0.5, 0.3333, 0.169], ["Si", 0.6667, 0.6667, 0.169], ["Si", 0.8333, 0.0, 0.169], ["Si", 0.6667, 0.1667, 0.169], ["Si", 0.8333, 0.5, 0.169], ["Si", 0.0, 0.8333, 0.169], ["Si", 0.0, 0.3333, 0.169], ["C", 1.0, 0.5, 0.1829], ["C", 0.1667, 0.8333, 0.1829], ["C", 0.0, 0.0, 0.1829], ["C", 0.1667, 0.3333, 0.1829], ["C", 0.3333, 0.6667, 0.1829], ["C", 0.3333, 0.1667, 0.1829], ["C", 0.5, 0.5, 0.1829], ["C", 0.6667, 0.8333, 0.1829], ["C", 0.5, 1.0, 0.1829], ["C", 0.6667, 0.3333, 0.1829], ["C", 0.8333, 0.6667, 0.1829], ["C", 0.8333, 0.1667, 0.1829], ["Si", 1.0, 0.5, 0.2253], ["Si", 0.1667, 0.8333, 0.2253], ["Si", 0.0, 0.0, 0.2253], ["Si", 0.1667, 0.3333, 0.2253], ["Si", 0.3333, 0.6667, 0.2253], ["Si", 0.3333, 0.1667, 0.2253], ["Si", 0.5, 0.5, 0.2253], ["Si", 0.6667, 0.8333, 0.2253], ["Si", 0.5, 1.0, 0.2253], ["Si", 0.6667, 0.3333, 0.2253], ["Si", 0.8333, 0.6667, 0.2253], ["Si", 0.8333, 0.1667, 0.2253], ["C", 0.1667, 0.6667, 0.2394], ["C", 0.3333, 0.0, 0.2394], ["C", 0.1667, 0.1667, 0.2394], ["C", 0.3333, 0.5, 0.2394], ["C", 0.5, 0.8333, 0.2394], ["C", 0.5, 0.3333, 0.2394], ["C", 0.6667, 0.6667, 0.2394], ["C", 0.8333, 0.0, 0.2394], ["C", 0.6667, 0.1667, 0.2394], ["C", 0.8333, 0.5, 0.2394], ["C", 0.0, 0.8333, 0.2394], ["C", 0.0, 0.3333, 0.2394], ["H", 0.1667, 0.6667, 0.2634], ["H", 0.3333, 0.0, 0.2634], ["H", 0.1667, 0.1667, 0.2634], ["H", 0.3333, 0.5, 0.2634], ["H", 0.5, 0.8333, 0.2634], ["H", 0.5, 0.3333, 0.2634], ["H", 0.6667, 0.6667, 0.2634], ["H", 0.8333, 0.0, 0.2634], ["H", 0.6667, 0.1667, 0.2634], ["H", 0.8333, 0.5, 0.2634], ["H", 0.0, 0.8333, 0.2634], ["H", 0.0, 0.3333, 0.2634], ["O", 0.1426, 0.6596, 0.7472], ["O", 0.2386, 0.2526, 0.7565], ["O", 0.3355, 0.1637, 0.9648], ["O", 0.6028, 0.3167, 0.7033], ["O", 0.3738, 0.01, 0.9121], ["O", 0.3622, 0.673, 0.8532], ["Ga", 0.2316, 0.8381, 0.9242], ["Ga", 0.0708, 0.5471, 0.883], ["O", 0.6704, 0.862, 0.9623], ["Al", 0.4612, 0.1021, 0.8478], ["Al", 0.1733, 0.0103, 0.8287], ["O", 0.3562, 0.5753, 0.7635], ["Al", 0.9689, 0.7133, 0.8352], ["O", 0.5254, 0.6191, 0.8131], ["O", 0.6961, 0.037, 0.8393], ["O", 0.983, 0.627, 0.7016], ["Ga", 0.5426, 0.8649, 0.8665], ["O", 0.3045, 0.1214, 0.8545], ["O", 0.5822, 0.0456, 0.7054], ["O", 0.0297, 0.0088, 0.9641], ["Al", 0.4949, 0.7227, 0.7837], ["O", 0.5919, 0.8804, 0.9082], ["O", 0.0949, 0.675, 0.8524], ["Al", 0.2774, 0.7583, 0.8319], ["O", 0.004, 0.8903, 0.6933], ["O", 0.2551, 0.3686, 0.8073], ["O", 0.6591, 0.5917, 0.9112], ["O", 0.8306, 0.4686, 0.7513], ["O", 0.3191, 0.382, 0.8716], ["Ga", 0.3848, 0.4179, 0.7744], ["O", 0.148, 0.8277, 0.9628], ["Ga", 0.0141, 0.3995, 0.8225], ["O", 0.9954, 0.4721, 0.9608], ["O", 0.3347, 0.1743, 0.6496], ["O", 0.0941, 0.0646, 0.802], ["Al", 0.4775, 0.8313, 0.6712], ["O", 0.941, 0.0563, 0.7584], ["Ga", 0.2504, 0.2227, 0.7169], ["O", 0.6544, 0.3472, 0.9611], ["O", 0.8319, 0.6636, 0.6503], ["O", 0.4939, 0.988, 0.6502], ["Ga", 0.7497, 0.4187, 0.861], ["O", 0.9638, 0.727, 0.7964], ["Al", 0.1576, 0.9986, 0.6693], ["Al", 0.0249, 0.3005, 0.6826], ["O", 0.565, 0.4729, 0.7633], ["O", 0.3193, 0.8173, 0.6971], ["O", 0.9457, 0.2061, 0.8097], ["Al", 0.8769, 0.3292, 0.7457], ["O", 0.4814, 0.6937, 0.697], ["Ga", 0.6647, 0.4607, 0.7322], ["O", 0.1632, 0.3526, 0.6508], ["Al", 0.0791, 0.2099, 0.7804], ["O", 0.7198, 0.6358, 0.7101], ["Al", 0.3976, 0.9691, 0.7887], ["Al", 0.6907, 0.6994, 0.8334], ["O", 0.0431, 0.3651, 0.7631], ["Al", 0.3875, 0.265, 0.8825], ["Ga", 0.72, 0.1709, 0.8081], ["Ga", 0.8656, 0.3158, 0.9296], ["O", 0.8291, 0.1603, 0.9616], ["O", 0.822, 0.3593, 0.8271], ["Al", 0.1818, 0.5474, 0.7689], ["O", 0.5146, 0.0114, 0.9631], ["Al", 0.9647, 0.8369, 0.9425], ["O", 0.6487, 0.3156, 0.6502], ["Ga", 0.9502, 0.9864, 0.7198], ["O", 0.7811, 0.6004, 0.8454], ["Al", 0.1664, 0.5074, 0.9426], ["Ga", 0.9737, 0.6688, 0.7556], ["Ga", 0.3414, 0.519, 0.6772], ["Ga", 0.1899, 0.1823, 0.9469], ["Al", 0.5935, 0.4624, 0.9385], ["O", 0.4969, 0.4975, 0.9648], ["O", 0.1796, 0.1685, 0.9061], ["O", 0.0366, 0.0328, 0.6478], ["Ga", 0.702, 0.221, 0.6825], ["O", 0.5597, 0.2808, 0.8638], ["O", 0.3983, 0.9992, 0.7522], ["O", 0.5251, 0.1248, 0.8099], ["O", 0.1881, 0.6468, 0.9148], ["Ga", 0.6854, 0.0107, 0.7372], ["O", 0.0691, 0.1777, 0.7024], ["Al", 0.3888, 0.9901, 0.7143], ["O", 0.1607, 0.4896, 0.6958], ["O", 0.168, 0.8589, 0.6497], ["Ga", 0.0265, 0.9708, 0.8884], ["O", 0.8046, 0.8643, 0.8132], ["O", 0.0697, 0.8452, 0.9107], ["O", 0.6836, 0.1657, 0.9194], ["O", 0.664, 0.7809, 0.8646], ["O", 0.1771, 0.3377, 0.9638], ["O", 0.8531, 0.2132, 0.6535], ["O", 0.3103, 0.6387, 0.9639], ["O", 0.3845, 0.3873, 0.6986], ["Ga", 0.3387, 0.5018, 0.8385], ["O", 0.9945, 0.1119, 0.8673], ["Al", 0.6585, 0.0015, 0.9408], ["O", 0.7391, 0.1654, 0.7647], ["Ga", 0.5067, 0.1569, 0.935], ["O", 0.873, 0.4436, 0.8933], ["O", 0.3423, 0.6681, 0.6492], ["O", 0.0975, 0.4125, 0.8593], ["O", 0.874, 0.8997, 0.9161], ["O", 0.8406, 0.6859, 0.9633], ["Al", 0.1227, 0.2874, 0.8836], ["Al", 0.6372, 0.7441, 0.7176], ["Al", 0.8874, 0.7045, 0.6873], ["O", 0.2838, 0.0744, 0.7024], ["O", 0.6126, 0.8192, 0.7543], ["O", 0.6373, 0.8441, 0.6508], ["O", 0.2456, 0.9074, 0.8131], ["O", 0.4777, 0.3039, 0.9174], ["O", 0.488, 0.4895, 0.6494], ["O", 0.1542, 0.5752, 0.8067], ["Al", 0.1562, 0.6526, 0.7057], ["O", 0.0237, 0.8873, 0.8507], ["O", 0.8711, 0.2828, 0.7074], ["Ga", 0.4915, 0.3355, 0.6714], ["O", 0.0612, 0.3601, 0.915], ["Ga", 0.6828, 0.7676, 0.9071], ["Ga", 0.9398, 0.898, 0.7827], ["Ga", 0.8696, 0.0392, 0.8354], ["O", 0.935, 0.8162, 0.7468], ["O", 0.7621, 0.9323, 0.7097], ["O", 0.4179, 0.8189, 0.7994], ["O", 0.4118, 0.923, 0.8566]]}, "structure_after_r2scan": {"lattice_angstrom": [[9.228, 5.328, 0.0], [-9.228, 5.328, 0.0], [0.0, 0.0, 44.7]], "sites_fractional": [["Si", 0.9994, 0.5011, 0.606], ["Si", 0.1652, 0.8387, 0.6137], ["Si", 0.0036, 0.0041, 0.6132], ["Si", 0.1677, 0.3342, 0.6139], ["Si", 0.3354, 0.6656, 0.6125], ["Si", 0.3324, 0.1673, 0.6127], ["Si", 0.4999, 0.5003, 0.6129], ["Si", 0.6615, 0.8354, 0.6156], ["Si", 0.4963, 0.9958, 0.6141], ["Si", 0.6627, 0.3273, 0.6132], ["Si", 0.8328, 0.6703, 0.6145], ["Si", 0.8336, 0.1702, 0.6159], ["C", 0.167, 0.6691, 0.6], ["C", 0.3334, 0.0014, 0.5989], ["C", 0.1685, 0.1709, 0.5984], ["C", 0.3325, 0.499, 0.5989], ["C", 0.4972, 0.8327, 0.5983], ["C", 0.501, 0.334, 0.599], ["C", 0.6661, 0.669, 0.6002], ["C", 0.8332, 0.003, 0.6014], ["C", 0.6664, 0.1642, 0.6001], ["C", 0.8305, 0.4989, 0.6001], ["C", 0.998, 0.8336, 0.5988], ["C", 0.9998, 0.3334, 0.5995], ["Si", 0.1673, 0.6679, 0.5564], ["Si", 0.3333, 0.0004, 0.5571], ["Si", 0.1676, 0.1677, 0.5568], ["Si", 0.3337, 0.4995, 0.5569], ["Si", 0.4999, 0.8332, 0.5569], ["Si", 0.4998, 0.3329, 0.5569], ["Si", 0.6667, 0.6681, 0.5577], ["Si", 0.8325, 0.0002, 0.5581], ["Si", 0.6662, 0.1651, 0.5574], ["Si", 0.8321, 0.4997, 0.5564], ["Si", 0.9993, 0.8338, 0.5571], ["Si", 0.9997, 0.3322, 0.5563], ["C", 0.1667, 0.5, 0.5428], ["C", 0.3333, 0.8333, 0.5428], ["C", 0.1667, 1.0, 0.5428], ["C", 0.3333, 0.3333, 0.5428], ["C", 0.5, 0.6667, 0.5428], ["C", 0.5, 0.1667, 0.5428], ["C", 0.6667, 0.5, 0.5428], ["C", 0.8333, 0.8333, 0.5428], ["C", 0.6667, 1.0, 0.5428], ["C", 0.8333, 0.3333, 0.5428], ["C", 0.0, 0.6667, 0.5428], ["C", 0.0, 0.1667, 0.5428], ["Si", 0.1667, 0.5, 0.5004], ["Si", 0.3333, 0.8333, 0.5004], ["Si", 0.1667, 1.0, 0.5004], ["Si", 0.3333, 0.3333, 0.5004], ["Si", 0.5, 0.6667, 0.5004], ["Si", 0.5, 0.1667, 0.5004], ["Si", 0.6667, 0.5, 0.5004], ["Si", 0.8333, 0.8333, 0.5004], ["Si", 0.6667, 1.0, 0.5004], ["Si", 0.8333, 0.3333, 0.5004], ["Si", 0.0, 0.6667, 0.5004], ["Si", 0.0, 0.1667, 0.5004], ["C", 0.1667, 0.6667, 0.4863], ["C", 0.3333, 0.0, 0.4863], ["C", 0.1667, 0.1667, 0.4863], ["C", 0.3333, 0.5, 0.4863], ["C", 0.5, 0.8333, 0.4863], ["C", 0.5, 0.3333, 0.4863], ["C", 0.6667, 0.6667, 0.4863], ["C", 0.8333, 0.0, 0.4863], ["C", 0.6667, 0.1667, 0.4863], ["C", 0.8333, 0.5, 0.4863], ["C", 0.0, 0.8333, 0.4863], ["C", 0.0, 0.3333, 0.4863], ["Si", 0.1667, 0.6667, 0.4441], ["Si", 0.3333, 0.0, 0.4441], ["Si", 0.1667, 0.1667, 0.4441], ["Si", 0.3333, 0.5, 0.4441], ["Si", 0.5, 0.8333, 0.4441], ["Si", 0.5, 0.3333, 0.4441], ["Si", 0.6667, 0.6667, 0.4441], ["Si", 0.8333, 0.0, 0.4441], ["Si", 0.6667, 0.1667, 0.4441], ["Si", 0.8333, 0.5, 0.4441], ["Si", 0.0, 0.8333, 0.4441], ["Si", 0.0, 0.3333, 0.4441], ["C", 1.0, 0.5, 0.4301], ["C", 0.1667, 0.8333, 0.4301], ["C", 0.0, 0.0, 0.4301], ["C", 0.1667, 0.3333, 0.4301], ["C", 0.3333, 0.6667, 0.4301], ["C", 0.3333, 0.1667, 0.4301], ["C", 0.5, 0.5, 0.4301], ["C", 0.6667, 0.8333, 0.4301], ["C", 0.5, 1.0, 0.4301], ["C", 0.6667, 0.3333, 0.4301], ["C", 0.8333, 0.6667, 0.4301], ["C", 0.8333, 0.1667, 0.4301], ["Si", 1.0, 0.5, 0.3878], ["Si", 0.1667, 0.8333, 0.3878], ["Si", 0.0, 0.0, 0.3878], ["Si", 0.1667, 0.3333, 0.3878], ["Si", 0.3333, 0.6667, 0.3878], ["Si", 0.3333, 0.1667, 0.3878], ["Si", 0.5, 0.5, 0.3878], ["Si", 0.6667, 0.8333, 0.3878], ["Si", 0.5, 1.0, 0.3878], ["Si", 0.6667, 0.3333, 0.3878], ["Si", 0.8333, 0.6667, 0.3878], ["Si", 0.8333, 0.1667, 0.3878], ["C", 0.1667, 0.6667, 0.3737], ["C", 0.3333, 0.0, 0.3737], ["C", 0.1667, 0.1667, 0.3737], ["C", 0.3333, 0.5, 0.3737], ["C", 0.5, 0.8333, 0.3737], ["C", 0.5, 0.3333, 0.3737], ["C", 0.6667, 0.6667, 0.3737], ["C", 0.8333, 0.0, 0.3737], ["C", 0.6667, 0.1667, 0.3737], ["C", 0.8333, 0.5, 0.3737], ["C", 0.0, 0.8333, 0.3737], ["C", 0.0, 0.3333, 0.3737], ["H", 0.1667, 0.6667, 0.3497], ["H", 0.3333, 0.0, 0.3497], ["H", 0.1667, 0.1667, 0.3497], ["H", 0.3333, 0.5, 0.3497], ["H", 0.5, 0.8333, 0.3497], ["H", 0.5, 0.3333, 0.3497], ["H", 0.6667, 0.6667, 0.3497], ["H", 0.8333, 0.0, 0.3497], ["H", 0.6667, 0.1667, 0.3497], ["H", 0.8333, 0.5, 0.3497], ["H", 0.0, 0.8333, 0.3497], ["H", 0.0, 0.3333, 0.3497], ["Si", 0.9964, 0.4931, 0.9985], ["Si", 0.1643, 0.8289, 0.9994], ["Si", 0.0029, 0.999, 0.0014], ["Si", 0.1702, 0.3337, 0.0013], ["Si", 0.3301, 0.6605, 0.9996], ["Si", 0.3359, 0.1643, 0.0016], ["Si", 0.499, 0.4985, 0.0003], ["Si", 0.6661, 0.8336, 0.9985], ["Si", 0.5011, 0.9978, 0.0002], ["Si", 0.6639, 0.3338, 0.9988], ["Si", 0.8331, 0.6678, 0.9997], ["Si", 0.8343, 0.1637, 0.9989], ["C", 0.1629, 0.662, 0.0131], ["C", 0.3332, 0.9957, 0.0137], ["C", 0.1686, 0.1664, 0.0145], ["C", 0.334, 0.4986, 0.0149], ["C", 0.4979, 0.83, 0.0133], ["C", 0.5003, 0.332, 0.0147], ["C", 0.6664, 0.6671, 0.0134], ["C", 0.8348, 0.9989, 0.0135], ["C", 0.6681, 0.1676, 0.013], ["C", 0.8327, 0.4985, 0.0124], ["C", 0.0006, 0.8321, 0.0145], ["C", 0.0, 0.3305, 0.0135], ["Si", 0.1655, 0.6655, 0.0558], ["Si", 0.3333, 0.9987, 0.0562], ["Si", 0.167, 0.1669, 0.0567], ["Si", 0.3336, 0.4999, 0.0566], ["Si", 0.4993, 0.8323, 0.0558], ["Si", 0.5004, 0.3331, 0.0565], ["Si", 0.6666, 0.6672, 0.0558], ["Si", 0.8334, 0.9996, 0.056], ["Si", 0.6671, 0.1672, 0.0558], ["Si", 0.8333, 0.4996, 0.0556], ["Si", 0.9999, 0.8328, 0.0564], ["Si", 0.9997, 0.3328, 0.0561], ["C", 0.1667, 0.5, 0.0703], ["C", 0.3333, 0.8333, 0.0703], ["C", 0.1667, 1.0, 0.0703], ["C", 0.3333, 0.3333, 0.0703], ["C", 0.5, 0.6667, 0.0703], ["C", 0.5, 0.1667, 0.0703], ["C", 0.6667, 0.5, 0.0703], ["C", 0.8333, 0.8333, 0.0703], ["C", 0.6667, 1.0, 0.0703], ["C", 0.8333, 0.3333, 0.0703], ["C", 0.0, 0.6667, 0.0703], ["C", 0.0, 0.1667, 0.0703], ["Si", 0.1667, 0.5, 0.1127], ["Si", 0.3333, 0.8333, 0.1127], ["Si", 0.1667, 1.0, 0.1127], ["Si", 0.3333, 0.3333, 0.1127], ["Si", 0.5, 0.6667, 0.1127], ["Si", 0.5, 0.1667, 0.1127], ["Si", 0.6667, 0.5, 0.1127], ["Si", 0.8333, 0.8333, 0.1127], ["Si", 0.6667, 1.0, 0.1127], ["Si", 0.8333, 0.3333, 0.1127], ["Si", 0.0, 0.6667, 0.1127], ["Si", 0.0, 0.1667, 0.1127], ["C", 0.1667, 0.6667, 0.1268], ["C", 0.3333, 0.0, 0.1268], ["C", 0.1667, 0.1667, 0.1268], ["C", 0.3333, 0.5, 0.1268], ["C", 0.5, 0.8333, 0.1268], ["C", 0.5, 0.3333, 0.1268], ["C", 0.6667, 0.6667, 0.1268], ["C", 0.8333, 0.0, 0.1268], ["C", 0.6667, 0.1667, 0.1268], ["C", 0.8333, 0.5, 0.1268], ["C", 0.0, 0.8333, 0.1268], ["C", 0.0, 0.3333, 0.1268], ["Si", 0.1667, 0.6667, 0.169], ["Si", 0.3333, 0.0, 0.169], ["Si", 0.1667, 0.1667, 0.169], ["Si", 0.3333, 0.5, 0.169], ["Si", 0.5, 0.8333, 0.169], ["Si", 0.5, 0.3333, 0.169], ["Si", 0.6667, 0.6667, 0.169], ["Si", 0.8333, 0.0, 0.169], ["Si", 0.6667, 0.1667, 0.169], ["Si", 0.8333, 0.5, 0.169], ["Si", 0.0, 0.8333, 0.169], ["Si", 0.0, 0.3333, 0.169], ["C", 1.0, 0.5, 0.1829], ["C", 0.1667, 0.8333, 0.1829], ["C", 0.0, 0.0, 0.1829], ["C", 0.1667, 0.3333, 0.1829], ["C", 0.3333, 0.6667, 0.1829], ["C", 0.3333, 0.1667, 0.1829], ["C", 0.5, 0.5, 0.1829], ["C", 0.6667, 0.8333, 0.1829], ["C", 0.5, 1.0, 0.1829], ["C", 0.6667, 0.3333, 0.1829], ["C", 0.8333, 0.6667, 0.1829], ["C", 0.8333, 0.1667, 0.1829], ["Si", 1.0, 0.5, 0.2253], ["Si", 0.1667, 0.8333, 0.2253], ["Si", 0.0, 0.0, 0.2253], ["Si", 0.1667, 0.3333, 0.2253], ["Si", 0.3333, 0.6667, 0.2253], ["Si", 0.3333, 0.1667, 0.2253], ["Si", 0.5, 0.5, 0.2253], ["Si", 0.6667, 0.8333, 0.2253], ["Si", 0.5, 1.0, 0.2253], ["Si", 0.6667, 0.3333, 0.2253], ["Si", 0.8333, 0.6667, 0.2253], ["Si", 0.8333, 0.1667, 0.2253], ["C", 0.1667, 0.6667, 0.2394], ["C", 0.3333, 0.0, 0.2394], ["C", 0.1667, 0.1667, 0.2394], ["C", 0.3333, 0.5, 0.2394], ["C", 0.5, 0.8333, 0.2394], ["C", 0.5, 0.3333, 0.2394], ["C", 0.6667, 0.6667, 0.2394], ["C", 0.8333, 0.0, 0.2394], ["C", 0.6667, 0.1667, 0.2394], ["C", 0.8333, 0.5, 0.2394], ["C", 0.0, 0.8333, 0.2394], ["C", 0.0, 0.3333, 0.2394], ["H", 0.1667, 0.6667, 0.2634], ["H", 0.3333, 0.0, 0.2634], ["H", 0.1667, 0.1667, 0.2634], ["H", 0.3333, 0.5, 0.2634], ["H", 0.5, 0.8333, 0.2634], ["H", 0.5, 0.3333, 0.2634], ["H", 0.6667, 0.6667, 0.2634], ["H", 0.8333, 0.0, 0.2634], ["H", 0.6667, 0.1667, 0.2634], ["H", 0.8333, 0.5, 0.2634], ["H", 0.0, 0.8333, 0.2634], ["H", 0.0, 0.3333, 0.2634], ["O", 0.1348, 0.6392, 0.7467], ["O", 0.2351, 0.2339, 0.7564], ["O", 0.3338, 0.1589, 0.9647], ["O", 0.5973, 0.2988, 0.7034], ["O", 0.3712, 0.0006, 0.912], ["O", 0.3603, 0.6534, 0.853], ["Ga", 0.2307, 0.8264, 0.924], ["Ga", 0.0691, 0.5278, 0.8835], ["O", 0.6685, 0.8562, 0.9626], ["Al", 0.4563, 0.0811, 0.8481], ["Al", 0.1678, 0.9886, 0.829], ["O", 0.3521, 0.5554, 0.7637], ["Al", 0.9647, 0.692, 0.8365], ["O", 0.5234, 0.6001, 0.8132], ["O", 0.694, 0.0166, 0.839], ["O", 0.9788, 0.6058, 0.6979], ["Ga", 0.5415, 0.8474, 0.8664], ["O", 0.2992, 0.1005, 0.8548], ["O", 0.576, 0.0276, 0.7049], ["O", 0.0282, 0.003, 0.9641], ["Al", 0.4909, 0.7024, 0.7839], ["O", 0.5929, 0.8698, 0.9081], ["O", 0.093, 0.6555, 0.8527], ["Al", 0.2743, 0.7381, 0.832], ["O", 0.0018, 0.8773, 0.6938], ["O", 0.253, 0.3489, 0.8073], ["O", 0.6569, 0.5792, 0.911], ["O", 0.8275, 0.4493, 0.7511], ["O", 0.3164, 0.3626, 0.8714], ["Ga", 0.3818, 0.3986, 0.7744], ["O", 0.1447, 0.8226, 0.9627], ["Ga", 0.0114, 0.3802, 0.8225], ["O", 0.9943, 0.4659, 0.9607], ["O", 0.3325, 0.1668, 0.6498], ["O", 0.0888, 0.0447, 0.8026], ["Al", 0.4758, 0.8228, 0.6711], ["O", 0.9422, 0.0369, 0.7582], ["Ga", 0.2474, 0.2109, 0.7165], ["O", 0.6532, 0.3406, 0.9612], ["O", 0.8289, 0.6594, 0.6501], ["O", 0.4949, 0.9834, 0.6504], ["Ga", 0.7448, 0.3974, 0.8613], ["O", 0.9616, 0.707, 0.7978], ["Al", 0.1546, 0.9881, 0.6692], ["Al", 0.0222, 0.2897, 0.682], ["O", 0.5604, 0.451, 0.7629], ["O", 0.3136, 0.8036, 0.6971], ["O", 0.9431, 0.1871, 0.8095], ["Al", 0.8731, 0.3092, 0.7455], ["O", 0.479, 0.6826, 0.6966], ["Ga", 0.6635, 0.4446, 0.7319], ["O", 0.1609, 0.3445, 0.6506], ["Al", 0.0769, 0.1906, 0.7805], ["O", 0.716, 0.6191, 0.7098], ["Al", 0.3944, 0.949, 0.7889], ["Al", 0.6885, 0.6812, 0.8338], ["O", 0.0392, 0.3458, 0.763], ["Al", 0.3817, 0.2438, 0.883], ["Ga", 0.7167, 0.1514, 0.8082], ["Ga", 0.8629, 0.3061, 0.9304], ["O", 0.8285, 0.1552, 0.9617], ["O", 0.8187, 0.3385, 0.8276], ["Al", 0.1776, 0.5284, 0.7684], ["O", 0.513, 0.0051, 0.9631], ["Al", 0.9705, 0.8293, 0.9433], ["O", 0.6469, 0.3107, 0.6501], ["Ga", 0.9463, 0.976, 0.7189], ["O", 0.7763, 0.5793, 0.8457], ["Al", 0.1653, 0.4984, 0.9431], ["Ga", 0.9687, 0.6469, 0.7583], ["Ga", 0.3393, 0.5087, 0.6765], ["Ga", 0.1866, 0.175, 0.9474], ["Al", 0.5908, 0.4515, 0.9386], ["O", 0.4964, 0.4916, 0.9645], ["O", 0.1782, 0.1561, 0.9066], ["O", 0.034, 0.0234, 0.6482], ["Ga", 0.6973, 0.2065, 0.6818], ["O", 0.5549, 0.2591, 0.864], ["O", 0.3992, 0.9792, 0.7522], ["O", 0.5218, 0.104, 0.8103], ["O", 0.187, 0.6353, 0.9146], ["Ga", 0.6722, 0.9897, 0.7372], ["O", 0.0657, 0.1664, 0.7022], ["Al", 0.3836, 0.9756, 0.7142], ["O", 0.159, 0.4767, 0.696], ["O", 0.1669, 0.8516, 0.6494], ["Ga", 0.024, 0.955, 0.8884], ["O", 0.8013, 0.8448, 0.8129], ["O", 0.069, 0.8323, 0.9106], ["O", 0.6815, 0.1557, 0.9193], ["O", 0.6644, 0.7655, 0.8649], ["O", 0.176, 0.333, 0.9636], ["O", 0.851, 0.207, 0.6531], ["O", 0.3074, 0.6348, 0.9639], ["O", 0.382, 0.3758, 0.6986], ["Ga", 0.3363, 0.4819, 0.8387], ["O", 0.9934, 0.0955, 0.8672], ["Al", 0.6554, 0.9919, 0.9408], ["O", 0.736, 0.1455, 0.7646], ["Ga", 0.5052, 0.1471, 0.9351], ["O", 0.8705, 0.4286, 0.8934], ["O", 0.3405, 0.6616, 0.6491], ["O", 0.0961, 0.3947, 0.8591], ["O", 0.8745, 0.8875, 0.9165], ["O", 0.8403, 0.6805, 0.9634], ["Al", 0.1206, 0.2713, 0.8838], ["Al", 0.6334, 0.7275, 0.7172], ["Al", 0.8859, 0.6908, 0.6869], ["O", 0.2799, 0.0609, 0.7027], ["O", 0.607, 0.7998, 0.7542], ["O", 0.6359, 0.8381, 0.6508], ["O", 0.2433, 0.8887, 0.8134], ["O", 0.4778, 0.2935, 0.9171], ["O", 0.4837, 0.4815, 0.6495], ["O", 0.1496, 0.5555, 0.8062], ["Al", 0.151, 0.6375, 0.7052], ["O", 0.0183, 0.8667, 0.8512], ["O", 0.8658, 0.2652, 0.7072], ["Ga", 0.4902, 0.327, 0.6712], ["O", 0.0604, 0.3509, 0.9147], ["Ga", 0.6842, 0.7566, 0.9077], ["Ga", 0.9364, 0.8787, 0.7823], ["Ga", 0.8684, 0.0201, 0.8351], ["O", 0.9306, 0.7901, 0.7473], ["O", 0.7567, 0.9165, 0.7101], ["O", 0.4137, 0.7985, 0.7995], ["O", 0.4085, 0.9027, 0.8569]]}, "definitions": "The barrier for holes is the channel's valence edge less the insulator's, and that for electrons is the insulator's conduction edge less the channel's. By our own rule, the glass's valence edge passes over one filled level for every 20 anions, which in oxides usually puts it 0.2 to 0.7 eV under the highest, and with nitrogen can put it further. Its conduction edge passes over up to as many empty levels that are spread over fewer than ten atoms.", "run_times": ["r²SCAN and HSE06 on the channel's crystal (8 atoms): 8 s on 16 vCPUs (Intel Xeon).", "melt, quench and vibrations of the glass with PET-MAD, 6 runs (125 atoms): 2,563 to 3,198 s each on 4 vCPUs (AMD EPYC).", "r²SCAN relaxation of the glass in the DFT code, 6 runs (125 atoms): 83 to 258 s each on 16 vCPUs (AMD EPYC).", "levels of the glass in the DFT code, once with HSE06 and twice with dielectric-dependent PBE0, 6 runs (125 atoms): 264 to 330 s each on 16 vCPUs (AMD EPYC).", "melt and quench of the insulator on the channel with PET-MAD, 10 runs (295 atoms): 912 to 1,939 s each on 16 vCPUs (AMD EPYC, Intel Xeon).", "r²SCAN relaxation of the stack in the DFT code, 10 runs (391 atoms): 160 to 506 s each on 16 vCPUs (AMD EPYC, Intel Xeon)."]}